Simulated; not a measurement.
{"formula": "La3In5O12", "space_group": "Ia-3d", "property": "phonon spectrum", "method": {"name": "harmonic phonons by finite displacements in r²SCAN", "program": "The DFT code for the forces and phonopy 4.13 for the interpolation, with our own scripts for the force constants and sums", "known_error": "In our tests of r²SCAN on insulators without moments, the highest optical frequency at Γ, without any longitudinal shift, was typically 1.3% from the measured one (91 crystals) and the entropy at 298 K 1.2% (62), with nine in ten within about 6 and 4%, but one soft polar mode was 30% too low."}, "notes": ["The force constants are from frozen waves at 2 distinct wavevectors, on a superlattice that is at least 13 Å across.", "The LO–TO splitting is from Born charges and ε∞ found by perturbation theory with r²SCAN.", "The sums over the modes are given whether or not the crystal survives to each temperature, and leave out anharmonicity and thermal expansion.", "An instability between the calculated wavevectors could be missed, as could a weak one to a uniform strain.", "The Debye temperature is that of a Debye spectrum with the same mean frequency, and can lie far from the usual one, which rests on the sound waves.", "The dispersion's lines are in the reciprocal axes of the conventional cell, and run from Γ up to the wave that doubles the primitive cell. A point with * is interpolated, which is least sure for the lowest branches, and can make a real mode imaginary. At ζ = 0 the longitudinal modes have their shift for that direction. Only the lowest and the highest modes are listed, and … stands for the rest.", "The remaining notes are on the crystal's structure and ground state.", "The gap in r²SCAN is typically 20 to 30% too narrow, by our tests."], "structure": {"cell": {"a": 13.368}, "sites": [["La", "24c", 0.125, 0, 0.25], ["In", "16a", 0, 0, 0], ["In", "24d", 0.375, 0, 0.25], ["O", "96h", 0.0242, 0.0587, 0.6503]], "relaxed_in": "r²SCAN", "starting_structure": "a calculated one from the Alexandria database"}, "values": {"has_imaginary_modes": false, "highest_frequency_cm-1": 654, "optical_frequencies_at_gamma_cm-1": [68, 68, 68, 70, 70, 70, 73, 73, 73, 86, 86, 86, 90, 90, 90, 90, 90, 92, 92, 92, 92, 92, 92, 95, 95, 95, 96, 99, 100, 100, 100, 101, 101, 101, 106, 106, 106, 106, 106, 113, 113, 113, 117, 117, 117, 120, 120, 120, 132, 132, 132, 132, 132, 136, 136, 136, 147, 147, 147, 155, 161, 161, 161, 164, 164, 164, 168, 168, 168, 169, 169, 169, 174, 174, 174, 175, 175, 180, 183, 183, 183, 183, 189, 189, 189, 193, 193, 201, 201, 204, 210, 210, 210, 216, 216, 216, 223, 227, 227, 227, 233, 233, 233, 240, 240, 240, 241, 241, 241, 242, 244, 244, 244, 255, 255, 255, 262, 262, 266, 266, 277, 277, 277, 280, 280, 280, 280, 281, 281, 292, 292, 292, 296, 296, 296, 301, 305, 312, 312, 312, 317, 317, 317, 325, 325, 325, 329, 329, 329, 336, 336, 336, 336, 337, 337, 337, 342, 342, 342, 370, 370, 370, 382, 392, 392, 396, 396, 396, 405, 405, 405, 410, 410, 410, 412, 412, 412, 420, 420, 433, 433, 440, 440, 440, 443, 443, 443, 460, 479, 509, 509, 509, 522, 522, 522, 525, 525, 525, 531, 531, 531, 534, 534, 534, 546, 546, 546, 556, 556, 560, 560, 576, 576, 576, 589, 589, 589, 594, 594, 594, 608, 608, 624, 624, 633, 633, 633, 633, 635, 635, 635, 636, 642, 648, 648, 648, 654], "frequencies_at_zone_boundary_cm-1": {"H": [58, 58, 58, 58, 59, 59, 59, 59, 59, 59, 68, 68, 88, 88, 88, 88, 93, 93, 93, 93, 93, 93, 98, 98, 98, 98, 98, 98, 98, 98, 98, 98, 100, 100, 107, 107, 107, 107, 107, 107, 115, 115, 115, 115, 121, 121, 122, 122, 122, 122, 122, 122, 129, 129, 129, 129, 129, 129, 134, 134, 134, 134, 134, 134, 149, 149, 167, 167, 167, 167, 167, 167, 171, 171, 178, 178, 178, 178, 178, 178, 181, 181, 181, 181, 190, 190, 190, 190, 190, 190, 201, 201, 214, 214, 214, 214, 214, 214, 226, 226, 226, 226, 226, 226, 242, 242, 242, 242, 244, 244, 244, 244, 244, 244, 272, 272, 275, 275, 275, 275, 275, 275, 278, 278, 278, 278, 278, 278, 283, 283, 283, 283, 291, 291, 291, 291, 291, 291, 301, 301, 301, 301, 301, 301, 306, 306, 306, 306, 311, 311, 311, 311, 311, 311, 331, 331, 372, 372, 372, 372, 372, 372, 386, 386, 386, 386, 386, 386, 395, 395, 395, 395, 402, 402, 402, 402, 402, 402, 427, 427, 427, 427, 427, 427, 429, 429, 455, 455, 455, 455, 455, 455, 509, 509, 509, 509, 524, 524, 524, 524, 537, 537, 537, 537, 537, 537, 542, 542, 542, 542, 542, 542, 580, 580, 580, 580, 580, 580, 587, 587, 619, 619, 619, 619, 619, 619, 628, 628, 628, 628, 628, 628, 628, 628, 647, 647, 647, 647, 647, 647]}, "dispersion_cm-1": {"(ζ, 0, 0)": {"ζ = 0": [0, 0, 0, 68, 68, 68, 70, 70, 70, 73, 73, 73, 86, 86, 86, 90, 90, 90, 90, 90, 92, 92, 92, 93, 93, 93, 95, 95, 96, 96, 99, "…", 635, 635, 635, 636, 642, 648, 648, 648, 654], "ζ = 1/2*": [34, 34, 61, 64, 64, 67, 67, 69, 70, 70, 75, 75, 78, 81, 81, 82, 87, 89, 89, 90, 92, 92, "…", 643, 643, 647, 647, 648, 652], "ζ = 1": [58, 58, 58, 58, 59, 59, 59, 59, 59, 59, 68, 68, 88, 88, 88, 88, 93, 93, 93, 93, 93, 93, 98, 98, 98, 98, 99, 99, 99, 99, 99, 99, 100, 100, 107, 107, 107, 107, 107, 107, 115, 115, 115, 115, 121, 121, 122, 122, 122, 122, 122, 122, 129, 129, 129, 129, 129, 129, 134, 134, 134, 134, 134, 134, 149, 149, "…", 587, 587, 619, 619, 619, 619, 619, 619, 628, 628, 628, 628, 628, 628, 628, 628, 647, 647, 647, 647, 647, 647]}, "(ζ, ζ, 0)": {"ζ = 0": [0, 0, 0, 68, 68, 68, 70, 70, 70, 73, 73, 73, 86, 86, 86, 90, 90, 90, 90, 90, 92, 92, 92, 93, 93, 93, 95, 95, 96, 96, 99, "…", 635, 635, 635, 636, 642, 648, 648, 648, 654], "ζ = 1/4*": [24, 26, 47, 63, 69, 69, 69, 70, 70, 72, 74, 75, 81, 83, 84, "…", 642, 646, 647, 649, 653], "ζ = 1/2*": [46, 46, 51, 51, 70, 70, 71, 71, 76, 76, 77, 77, 80, 80, 84, 84, 86, 86, 88, 88, 88, 88, 92, 92, 95, 95, 96, 96, 98, 98, "…", 631, 631, 638, 638, 643, 643, 646, 646, 651, 651]}, "(ζ, ζ, ζ)": {"ζ = 0": [0, 0, 0, 68, 68, 68, 70, 70, 70, 73, 73, 73, 86, 86, 86, 90, 90, 90, 90, 90, 92, 92, 92, 93, 93, 93, 95, 95, 96, 96, 99, "…", 635, 635, 635, 636, 642, 648, 648, 648, 654], "ζ = 1/2*": [58, 58, 58, 58, 61, 61, 61, 61, 79, 79, 79, 79, 82, 82, 82, 82, 87, 87, 87, 87, 92, 92, 92, 92, 96, 96, 96, 96, 100, 100, 100, 100, 101, 101, 101, 101, 109, 109, 109, 109, 111, 111, 111, 111, 118, 118, 118, 118, 122, 122, 122, 122, 122, 122, 122, 122, 133, 133, 133, 133, "…", 611, 611, 611, 611, 616, 616, 616, 616, 628, 628, 628, 628, 641, 641, 641, 641, 649, 649, 649, 649], "ζ = 1": [58, 58, 58, 58, 59, 59, 59, 59, 59, 59, 68, 68, 88, 88, 88, 88, 93, 93, 93, 93, 93, 93, 98, 98, 98, 98, 99, 99, 99, 99, 99, 99, 100, 100, 107, 107, 107, 107, 107, 107, 115, 115, 115, 115, 121, 121, 122, 122, 122, 122, 122, 122, 129, 129, 129, 129, 129, 129, 134, 134, 134, 134, 134, 134, 149, 149, "…", 587, 587, 619, 619, 619, 619, 619, 619, 628, 628, 628, 628, 628, 628, 628, 628, 647, 647, 647, 647, 647, 647]}}, "density_of_states": {"bin_width_cm-1": 40, "percent_of_modes": [0, 5, 15, 8, 9, 8, 8, 10, 4, 5, 6, 3, 2, 7, 3, 6, 2]}, "mean_frequency_cm-1": 297, "mean_frequency_by_element_cm-1": {"La": 130, "In": 171, "O": 392}, "debye_temperature_of_the_mean_frequency_K": 570, "widest_gap_cm-1": 30, "branch_groups": [{"branches": 192, "range_cm-1": [0, 479], "kinetic_energy_percent": {"O": 52, "In": 30, "La": 19}}, {"branches": 48, "range_cm-1": [509, 654], "kinetic_energy_percent": {"O": 94}}], "zero_point_energy_meV_per_atom": 55.3, "vibrational_free_energy_meV_per_atom": {"50 K": 55, "100 K": 53, "200 K": 41, "298 K": 21, "600 K": -80, "1000 K": -270}, "vibrational_entropy_J_per_K_mol_atoms": {"50 K": 1.9, "100 K": 6.7, "200 K": 16.1, "298 K": 23.6, "600 K": 39.2, "1000 K": 51.5}, "isochoric_heat_capacity_J_per_K_mol_atoms": {"50 K": 4.2, "100 K": 9.9, "200 K": 17.1, "298 K": 20.5, "600 K": 23.6, "1000 K": 24.4}, "isochoric_specific_heat_at_298_K_J_per_g_K": 0.346, "mean_on_site_force_constant_N_per_m": {"La": 167, "In": 287, "O": 166}, "rms_displacement_along_one_axis_at_298_K_Å": {"La": 0.073, "In": 0.073, "O": 0.086}, "rms_displacement_along_one_axis_at_0_K_Å": {"La": 0.033, "In": 0.034, "O": 0.058}}, "ground_state": {"method": "r²SCAN", "program": "dft", "energy_above_hull_meV_per_atom": 46, "magnetic_order": "none"}, "notes_on_the_results": {"notes": ["The optical frequencies at Γ are without the shift of the longitudinal modes, which takes none above the highest.", "The zone's boundary is listed only where a wave doubles the cell. The softest mode there has 69% of its kinetic energy on In, 21% on La and 10% on O. In moves furthest."]}, "run_times": {"this_property": ["r²SCAN single point, 19 runs: from 20 s (80 atoms, 16 k-points) to 2.2 min (160 atoms, 2×2×2 k-mesh) on 16 vCPUs, summing to 20 min.", "r²SCAN DFPT permittivity and Born charges with their ground state (80 atoms, 3×3×3 k-mesh, further k-points of its own for the field's response): 92 s on 16 vCPUs (Intel Xeon).", "phonopy, phonon spectrum and thermal properties from given force constants (80 atoms): 14 s on 4 vCPUs (AMD EPYC).", "phonopy, phonon density of states from given force constants (80 atoms): 5 s on 4 vCPUs (AMD EPYC).", "phonopy, phonon dispersion from given force constants (80 atoms): 4 s on 4 vCPUs (AMD EPYC).", "Together these used 5.9 vCPU-hours."]}}